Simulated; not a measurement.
{"formula": "K3ScZr2S6", "space_group": "C2/m", "property": "band gap", "method": {"name": "HSE06, without phonons or spin–orbit coupling", "program": "dft", "known_error": "In our tests HSE06 closed several narrow gaps, of up to 0.3 eV, and an optical one of 0.75 eV. A zero can also be false where the real crystal has a lower symmetry."}, "notes": ["The calculation keeps the crystal's symmetry, so it could miss a gap that needs orbitals or charges to order, or atoms to pair."], "structure": {"cell": {"a": 6.534, "b": 11.315, "c": 7.674, "beta": 106.48}, "sites": [["K", "2a", 0, 0, 0], ["K", "4g", 0, 0.3334, 0], ["Sc", "2d", 0, 0.5, 0.5], ["Zr", "4h", 0, 0.1666, 0.5], ["S", "4i", 0.2331, 0, 0.6991], ["S", "8j", 0.2331, 0.3333, 0.6991]], "relaxed_in": "r²SCAN", "starting_structure": "a calculated one from the Alexandria database"}, "values": {"band_gap_eV": 0.0}, "ground_state": {"method": "r²SCAN", "program": "dft", "energy_above_hull_meV_per_atom": 13, "band_gap_eV": 0.0, "magnetic_order": "none"}, "run_times": {"this_property": ["HSE06 single point with band energies (12 atoms, 63 k-points, bands at 9 k-points): 39 s on 16 vCPUs (Intel Xeon)."]}}